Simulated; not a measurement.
{"material": "amorphous Ge₃₃S₃₇Se₃₀", "nominal_atomic_percent": {"Ge": 33.0, "S": 37.0, "Se": 30.0}, "how_its_cells_were_made": "A learned potential (a NEP) cooled 6 melts of about 100 atoms (starting temperature 1200 K) at 0.7 K/ps, under 0.3 GPa, and another, PET-MAD, annealed them. VASP, in r²SCAN+rVV10 without spin, then relaxed each glass's atoms and volume at 0 K. The melts were cooled under a load, which was chosen to bring six trial glasses near their measured densities. So fast a quench leaves more disorder than a real glass has, and the composition may really crystallise or unmix.", "cells": 6, "density": {"method": "The volume that VASP's r²SCAN+rVV10 gave after the learned potential's quench.", "known_error": "It was about 4% under the measured density in 32 chalcogenide glasses and films.", "g_per_cm3": 3.38}, "thermal_conductivity": {"method": "Calculated by the harmonic theory of Allen and Feldman, in r²SCAN+rVV10 without spin, by our plane-wave PAW DFT code. That relaxed each cell's atoms again at its volume, to 0.003 eV/Å, and found its force constants by perturbation theory, at 300 eV and Γ. They were interpolated to 4×4×4 wavevectors, with the long-ranged forces of the Born charges. A mode's diffusivity sums its couplings to the others by the heat flux, and we gave that sum's delta function a Gaussian's standard deviation of 0.53 to 0.55 meV, which is four spacings of the lower half of the modes. The modes have Bose–Einstein statistics, and the structure is frozen at every temperature. Anharmonicity, the long free paths of sound waves, any electrons' heat and a film's interfaces are left out.", "known_error": "It usually reads low, and it failed its check on changes. For about 35 chalcogenide glasses and films at room temperature, it gave a median of about 0.75 of the measured value, and 0.6 to 1.15 for eight in ten. Most bulk selenides read about 0.7, as did Ge₂Sb₂Te₅, the best-measured film, while one laboratory's films and two Te-rich glasses mostly read high. It followed the changes among bulk Ge–Ga–Se glasses, but among like tellurides it did worse than assuming none. Other temperatures are unchecked, and many such glasses soften or crystallise below 600 K.", "numerical_tests": "In tests on about ten chalcogenide cells, another k-point moved the value at 300 K by up to 4%, and the recommended 500 eV by about 1% at most. Leaving out the Born charges' forces lowered it by 2 to 6%. VASP's force constants, with our own sum, gave 7% more in one cell. Twice the atoms moved GeSe₂'s by −1 ± 3%.", "at_300_k_w_per_m_k": 0.175, "its_standard_error_over_the_cells": 0.005, "by_cell_at_300_k_w_per_m_k": {"1": 0.171, "2": 0.182, "3": 0.19, "4": 0.161, "5": 0.159, "6": 0.185}, "thermal_diffusivity_at_300_k_mm2_per_s": 0.136, "by_temperature_w_per_m_k": {"100 K": 0.146, "150 K": 0.161, "200 K": 0.168, "250 K": 0.172, "300 K": 0.175, "400 K": 0.178, "500 K": 0.179, "600 K": 0.18}}, "minimum_thermal_conductivity": {"method": "Cahill and Pohl's formula, for comparison, with the speeds of sound from Voigt's averages of VASP's r²SCAN+rVV10 elastic constants. For those a learned potential proposed how the ions follow a strain.", "known_error": "It reads high. For about 35 chalcogenides, the value at 300 K was a median 1.3 times the measured one, and 1.1 to 2.1 for eight in ten. Such cells' Young's moduli average about 14% under the measured ones, so the speeds are probably a little low.", "longitudinal_and_transverse_speeds_km_per_s": [2.46, 1.39], "at_300_k_w_per_m_k": 0.3, "at_high_temperature_w_per_m_k": 0.31}, "thermodynamics": {"method": "Our harmonic sums over the same r²SCAN+rVV10 modes of our DFT code, at constant volume.", "known_error": "They weren't checked against measurements. They leave out anharmonicity, expansion, the glass transition and the configurational entropy.", "heat_capacity_j_per_g_k": {"100 K": 0.238, "150 K": 0.304, "200 K": 0.342, "250 K": 0.366, "300 K": 0.38, "400 K": 0.396, "500 K": 0.404, "600 K": 0.408}, "vibrational_entropy_at_300_k_j_per_k_and_mole_of_atoms": 34.3, "zero_point_energy_mev_per_atom": 36.8}, "vibrations": {"method": "Our sums over the same harmonic r²SCAN+rVV10 modes and Allen–Feldman diffusivities of our DFT code, with the cells pooled. A participation ratio is 1 where all atoms share a mode's energy equally.", "known_error": "They weren't checked against measurements. In four cells of various glasses, VASP's wavenumbers agreed within about 5 cm⁻¹ (root mean square). So small a cell describes the lowest band poorly, and overstates a localised mode's participation ratio.", "columns": ["per cent of the modes", "their mean diffusivity in mm²/s", "per cent of the conductivity at 300 K", "their mean participation ratio at Γ", "per cent of the infrared intensity at Γ, by the Born charges of every cell"], "by_wavenumber_per_cm": {"0 to 50": [10.4, 0.386, 32.5, 0.39, 0.2], "50 to 100": [19.5, 0.219, 34.4, 0.42, 1.4], "100 to 150": [16.6, 0.131, 17.2, 0.38, 4.3], "150 to 200": [9.5, 0.074, 5.4, 0.25, 5.0], "200 to 250": [7.8, 0.02, 1.1, 0.11, 8.1], "250 to 300": [9.1, 0.037, 2.4, 0.14, 17.1], "300 to 350": [8.7, 0.036, 2.1, 0.1, 24.8], "350 to 400": [11.7, 0.054, 3.9, 0.14, 28.8], "400 to 450": [6.5, 0.026, 1.0, 0.09, 9.9], "450 to 500": [0.1, 0.002, 0.0, 0.02, 0.3]}}, "dielectric_response": {"method": "Perturbation theory in r²SCAN+rVV10 by our DFT code, on one shifted k-point, with the ions' part from the harmonic modes at Γ. One soft mode can dominate that part in a cell, so these are medians over every cell.", "known_error": "These weren't checked against measurements, and defect levels in a quenched cell's gap can inflate them. In 99 chalcogenide cells the electronic constant was a median 6% above that of a method in VASP, and the static one 9%.", "electronic_dielectric_constant": 5.01, "static_dielectric_constant": 7.03, "mean_born_charges_e": {"Ge": 2.44, "S": -1.36, "Se": -1.0}}, "run_times": ["r²SCAN+rVV10 relaxation, perturbation theory with a field and Allen–Feldman sums in our DFT code, 6 runs (100 atoms): 766 to 979 s each on 16 vCPUs (AMD EPYC)."]}